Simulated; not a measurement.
{"formula": "NdAlGe", "space_group": "I4_1md", "property": "relaxed structure and ground state", "method": {"name": "PBE", "program": "our DFT code", "in_general": "The crystal is relaxed with density functional theory in our DFT code, a plane-wave PAW code, using PBE, a GGA functional, with spin. DFT starts from a learned potential's guess (PET-MAD or PET-OMat) where that lies near the starting structure, and from the starting structure too where the guess goes far. A few collinear magnetic orders are tried wherever a moment survives, and the relaxation keeps the starting symmetry unless such an order lowers it. All this is at 0 K, for perfectly ordered crystals, without zero-point energy, spin–orbit coupling, a Hubbard U or long-range dispersion forces.", "caveats": ["Holding 4f in the core can leave false steps in formation energy against La and Lu, which keep it in the valence. We haven't measured them in PBE. A frozen 4f shell overstates the lanthanides' contraction. In our r²SCAN tests against measured cells, insulators' volumes were typically 2% too large with Pr or Nd and 1 to 2% too small with Dy to Tm, against 0.5% too large with Y, La or Lu.", "Our PAW files hold the 4f electrons of Nd in the core, as those of a trivalent ion, so its 4f moments and levels are left out unless a method treats that shell by name."]}, "notes": ["Nd is calculated as trivalent, with its 4f electrons held in the core, so their moment and levels are left out. Its PAW file is pslibrary's, regenerated by Quantum ESPRESSO 7.5's atomic code with an added f projector that was set by agreement with VASP.", "Holding 4f in the core can leave false steps in formation energy against La and Lu, which keep it in the valence. We haven't measured them in PBE. A frozen 4f shell overstates the lanthanides' contraction. In our r²SCAN tests against measured cells, insulators' volumes were typically 2% too large with Pr or Nd and 1 to 2% too small with Dy to Tm, against 0.5% too large with Y, La or Lu."], "structure": {"cell": {"a": 4.272, "c": 14.767}, "sites": [["Nd", "4a", 0, 0, 0], ["Al", "4a", 0, 0, 0.4159], ["Ge", "4a", 0, 0, 0.582]], "relaxed_in": "PBE", "starting_structure": "a calculated one from the Materials Project", "before_relaxation": {"space_group": "I4_1md", "cell": {"a": 4.268, "c": 14.655}, "sites": [["Nd", "4a", 0, 0, 0], ["Al", "4a", 0, 0, 0.416], ["Ge", "4a", 0, 0, 0.5821]]}}, "values": {"volume_Å3_per_atom": 22.46, "density_g_per_cm3": 6.01, "formation_energy_eV_per_atom": -0.681, "band_gap_eV": 0.0, "magnetic_order_without_4f_moments": "none"}, "notes_on_the_results": {"notes": ["Relaxed NdAlGe: space group I4_1md, 6 atoms in the primitive cell, 22.46 Å³ per atom, 6.01 g/cm³", "Neighbours: Nd has 6 Al (2 at 3.25 and 4 at 3.27 Å) and 6 Ge (4 at 3.25 and 2 at 3.27 Å). Al has 3 Ge (1 at 2.45 and 2 at 2.47 Å) and 6 Nd (2 at 3.25 and 4 at 3.27 Å). Ge has 3 Al (1 at 2.45 and 2 at 2.47 Å) and 6 Nd (4 at 3.25 and 2 at 3.27 Å).", "Formation energy: −0.681 eV per atom, from double hcp Nd (space group P6_3/mmc), fcc Al (space group Fm-3m) and Ge (space group Fd-3m).", "Magnetism: no moments. No lower state came from starting with parallel spins. Nd's 4f moment is left out, since its 4f electrons are held in the core.", "Band gap (PBE): none, as the valence and conduction bands overlap, by at least 0.24 eV. The density of states at the Fermi level, averaged over about 0.1 eV, is 0.07 per eV per atom."]}, "run_times": {"this_calculation": ["Our DFT code, PBE single point, 5 runs (6 atoms): from 3 s (243 k-points, light settings) to 10 s (243 k-points, spin-polarised, light settings) on 4 vCPUs (AMD EPYC), summing to 29 s.", "Our DFT code, PBE relaxation, 2 runs (6 atoms, 4 steps): 10 s (147 k-points) and 16 s (288 k-points) on 4 vCPUs (AMD EPYC).", "Our DFT code, PBE single point with band energies, 3 runs (6 atoms, 400 k-points): from 4 s (bands at 11 k-points) to 12 s (bands at 172 k-points) on 4 vCPUs (AMD EPYC), summing to 22 s.", "Our DFT code, PBE single point with band energies (6 atoms, 400 k-points, bands at 546 k-points): 27 s on 16 vCPUs (Intel Xeon).", "Together these used 12 vCPU-minutes."]}}